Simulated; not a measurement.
{"formula": "Tl6SeS2", "space_group": "P31m", "property": "band gap under pressure", "method": {"name": "r²SCAN+rVV10, from cells of slightly less and more volume with the shape and atoms relaxed, at 0 K", "program": "dft", "known_error": "In our tests of r²SCAN on nine mostly stiff crystals without moments, the gap's dE/d ln V was on average 1.0 eV from the measured one and its dE/dP 7 meV per GPa, though a soft crystal's error per GPa can be many times that."}, "notes": ["Its molecules, chains or layers are only weakly bound to one another, so the modulus, and any slope per GPa, is rough.", "The slopes leave out spin–orbit coupling, which can change them.", "The remaining notes are on the crystal's structure and ground state.", "The gap in r²SCAN+rVV10 is typically 20 to 30% too narrow, by our tests.", "With spin–orbit coupling a gap in r²SCAN+rVV10 is usually too narrow, so it needn't be nearer the real one than the gap without."], "caution": "Some of these results are doubtful; see the notes after them.", "values": {"gap_slope_with_pressure_meV_per_GPa": -11.9, "gap_slope_with_log_volume_eV": 0.27, "least_direct_gap_slope_with_log_volume_eV": 0.96, "hydrostatic_bulk_modulus_GPa": 22.5}, "structure": {"cell": {"a": 7.103, "c": 6.068}, "sites": [["Tl", "3c", 0.2884, 0, 0], ["Tl", "3c", 0.6056, 0, 0.451], ["Se", "1a", 0, 0, 0.6058], ["S", "2b", "1/3", "2/3", 0.7739]], "relaxed_in": "r²SCAN+rVV10", "starting_structure": "a calculated one, made by putting other elements into a structure from the Materials Project or the Crystallography Open Database and relaxing it with the learned potential PET-OMat"}, "ground_state": {"method": "r²SCAN+rVV10", "program": "dft", "energy_above_hull_meV_per_atom": 0, "band_gap_eV": 1.24, "band_gap_with_spin_orbit_eV": 1.08, "magnetic_order": "none"}, "notes_on_the_results": {"notes": ["With 2% less and more volume (steps of 0.02 in ln V), and the shape and atoms relaxed, the pressure changes by +0.48 and −0.42 GPa, which is a bulk modulus of 22.5 GPa. Each 1% of volume changes a by 0.26% and c by 0.48%.", "The r²SCAN+rVV10 gap changes by −6 meV when squeezed and by +5 meV when stretched, so dE/d ln V is 0.27 eV and dE/dP is −11.9 meV per GPa.", "The least direct gap changes by −20 meV when squeezed and by +19 meV when stretched, so its dE/d ln V is 0.96 eV and its dE/dP is −42.7 meV per GPa.", "A slope of under 1 eV in the volume is within the method's error, so even its sign is unsure.", "The remaining notes are on the crystal's structure and ground state.", "The crystal's relaxation moved far from the starting structure."]}, "run_times": {"this_property": ["r²SCAN+rVV10 relaxation in a fixed cell, 5 runs (9 atoms, 150 k-points): from 5 s (2 steps) to 12 s (4 steps) on 16 vCPUs, summing to 42 s.", "r²SCAN+rVV10 single point with band energies, 3 runs (9 atoms, 4×4×4 k-mesh, bands at 27 k-points): 9 to 11 s each on 4 vCPUs (AMD EPYC), summing to 29 s.", "Together these used 13 vCPU-minutes."]}}